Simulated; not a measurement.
{"property": "adsorption energy", "adsorbate": "CO", "adsorbate_name": "carbon monoxide", "adsorbate_formula": "CO", "surface": "W(110), with half a layer of O in threefold hollows (2×1)", "series": ["Adsorption of light diatomic gases on W(110), with half a layer of O in threefold hollows (2×1), changing the molecule", "Adsorption of CO on metals with adsorbed O, changing the metal, with its usual cover of O"], "definition": "The energy of the slab with one adsorbate, less those of the relaxed clean slab and the free adsorbate, so that a negative one means binding. It has no zero-point, thermal or spin–orbit term.", "method": "Plane-wave PAW DFT, with a dipole correction and Gaussian smearing of 0.2 eV, extrapolated to none. r²SCAN+rVV10 relaxed the slabs at a cutoff of 570 eV with a Γ-centred 3×3 mesh. rev-vdW-DF2, vdW-DF2 and RPBE each relaxed the lowest structure and its references again, with no search of its own (so a looser form may be lower in it) and with the slab scaled to its own lattice, at 510 eV (570 for vdW-DF2). The free adsorbate is in a box, at Γ with 0.01 eV of smearing. The DFT code's cutoffs are the middle of a smooth edge, and its single points have its search for lower electronic states. The slab's runs have no spin.", "slab": "The slab was cut from the bulk crystal, with 4 atomic layers. The lowest 2 are held at the bulk's places. Its cell has 64 W and 8 O, and one adsorbate on one side, which is 0.88 per nm².", "search": "The learned potential PET-MAD with D3 and another learned potential proposed poses from 208 starts and 24 further moves. DFT took a few steps in 10 trials, and went on to relax 4. The search was for the whole molecule, and didn't look for its reactions, whose products may lie much lower. Starts were put in contact, so a barrier may lie between the gas and a structure here.", "known_errors": "This sort of face wasn't checked against measurements. On others r²SCAN+rVV10 mostly bound small adsorbates too strongly, with mean errors of 23% for atoms, radicals and CO on bare metals, 31% for other molecules there and 41% on bare conducting compounds. Against the RPA on its own structures, on Cu, Ru, Mo and TiN, r²SCAN+rVV10 bound molecules more strongly by 0.42 eV on average (44%, in 38 cases), and atoms and radicals by 0.45 eV (12%, in 17). rev-vdW-DF2 did so by 21% and 13%. In 70 random cases, two searches that were at least as thorough as this one differed by over 0.05 eV in five (by up to 1.2 eV, or about 50%), and in a sixth only one of them found a minimum with the molecule whole. So a lower structure is missed in a few per cent or more. In 25 cases, 1.3 to 2 times the area moved the energy by 0.02 eV on average (1%), and 0.19 at most. On ten metallic faces two more held layers moved CO's and O's energies by 0.06 eV on average (2%), and by 0.13 at most.", "adsorption_energy_eV": {"r²SCAN+rVV10": -1.49, "rev-vdW-DF2": -1.37, "vdW-DF2": -0.91, "RPBE": -0.97}, "agreement": "The 4 functionals agree on the sign. They span 0.58 eV, or 39% of r²SCAN+rVV10's value.", "log10_of_the_desorption_rate_per_s": {"about": "Only an estimate, which takes the binding energy for the barrier. Its prefactor of 1e15 per second is assumed, and could be off by two or three powers of ten. Each 0.1 eV of error in the energy is about another, and r²SCAN+rVV10 mostly binds too strongly, so the true rate is probably higher, and may lie outside the range. A reaction may come first.", "150 °C": {"r²SCAN+rVV10": -3, "range_over_the_functionals": [-3, 4]}, "300 °C": {"r²SCAN+rVV10": 2, "range_over_the_functionals": [2, 7]}}, "in_r²SCAN+rVV10": {"geometry": {"about": "A bond here is a distance within 0.4 Å of the sum of two covalent radii, or 0.3 Å with H.", "binding": "Its C is bonded to 2 W of the surface.", "bonds_to_the_surface": {"adsorbate C to surface W (which had 1 O among its neighbours)": {"ang": [2.01], "bond_index_ICOBI": [0.84]}, "adsorbate C to surface W (which had 2 O among its neighbours)": {"ang": [2.59], "bond_index_ICOBI": [0.18]}}, "height_of_its_lowest_C_over_the_outermost_O_ang": 0.69, "its_most_changed_bonds_free_and_adsorbed_ang": {"C–O": [[1.126, 1.158]]}, "largest_move_in_the_slab_but_for_H_ang": {"O": 0.18}, "shortest_distance_to_its_periodic_images_ang": 10.57}, "parts_of_the_energy_eV": {"straining_the_slab": 0.3, "straining_the_adsorbate": 0.06, "joining_the_two_in_those_shapes": -1.85}, "rVV10's_term_within_the_whole_eV": -0.19, "bader_charges_e": {"net_on_the_adsorbate's_atoms": -0.44, "at_its_closest_bonds_before_and_after": {"surface W (which had 1 O among its neighbours)": [0.38, 0.66], "adsorbate C": [1.21, 0.7], "surface W (which had 2 O among its neighbours)": [0.64, 0.73]}}, "dipole_of_the_free_adsorbate_debye": 0.18, "work_function_clean_and_covered_eV": [5.13, 5.36], "d_band_centre_of_the_clean_site_from_the_fermi_level_eV": {"W": -0.18}, "vibrations": {"about": "Harmonic and unscaled. The slab is fixed. Modes against the surface are rough, and those under 100 cm⁻¹ aren't listed.", "free_per_cm": [2196], "adsorbed_per_cm": [1940, 461, 417, 362, 109], "change_of_zero_point_energy_on_adsorption_eV": 0.07}, "other_relaxed_structures": [{"binding": "Its C is bonded to 3 W of the surface; its O is bonded to 2 W of the surface.", "closest_bonds": ["adsorbate C to surface W (which had 1 O among its neighbours), 2.06 Å", "adsorbate C to surface W (which had 2 O among its neighbours), 2.11 Å"], "energy_from_the_same_zero_eV": -1.17}], "structure": {"about": "In Å, from the slab's nearest atom, with z along the outward normal.", "cell_ang": [[10.951, 0.0, 0.0], [-3.65, 10.325, 0.0], [0.0, 0.0, 25.0]], "adsorbate": ["C -0.93 0.35 1.75", "O -1.36 0.53 2.81"], "nearest_atoms_of_the_slab": ["W 0.00 0.00 0.00", "W -2.66 -0.12 -0.13", "O 1.63 0.87 1.10", "W -0.88 2.60 -0.15", "O -3.10 -1.78 1.05", "O -4.02 0.84 1.05", "O 0.57 3.42 1.05", "W -1.68 -2.69 -0.09", "W -3.51 2.48 -0.09", "W 0.95 -2.57 -0.12"]}}, "as_the_other_functionals_relaxed_it": {"rev-vdW-DF2": {"lattice_longer_by_percent": 0.3, "bond_from_its_C_to_W_ang": 2.02}, "vdW-DF2": {"lattice_longer_by_percent": 2.7, "binding": "Its C is bonded to 1 W of the surface.", "bond_from_its_C_to_W_ang": 2.09}, "RPBE": {"lattice_longer_by_percent": 1.1, "binding": "Its C is bonded to 1 W of the surface.", "bond_from_its_C_to_W_ang": 2.04}}, "orbital_levels_from_the_vacuum_eV": {"about": "An empty level within 1.2 eV of the vacuum is left out.", "r²SCAN+rVV10": {"free_adsorbate": {"highest_filled": -9.43, "lowest_empty": -1.61}}}, "runs_below": "They are those on the slab with its adsorbate, and any that ran out of memory. The references' had like inputs, and are left out with their warnings. The first steps were stopped after six on purpose, which the DFT code can call a failure.", "run_times": ["relaxations with a learned potential, and not DFT (74 atoms): 23 s on one shared H100.", "search for poses with the learned potential PET-MAD-S 1.6.0 and D3 (74 atoms): 334 s on 16 vCPUs (Intel Xeon).", "r²SCAN+rVV10 first steps from several poses in the DFT code, 3 runs (74 atoms): 1,043 to 1,538 s each on 8 vCPUs (AMD EPYC).", "r²SCAN+rVV10 relaxation, 4 runs (74 atoms): 144 to 904 s each on 8 vCPUs (AMD EPYC, Intel Xeon).", "r²SCAN+rVV10 forces at displaced structures, for vibrations, in the DFT code (74 atoms): 3,433 s on 8 vCPUs (Intel Xeon).", "run in the DFT code that needed more memory, 2 runs: 415 to 485 s each on 8 vCPUs (AMD EPYC).", "r²SCAN+rVV10 single point (74 atoms): 363 s on 16 vCPUs (AMD EPYC).", "r²SCAN+rVV10 single point (74 atoms): 581 s on 8 vCPUs (Intel Xeon).", "rev-vdW-DF2 relaxation (74 atoms): 556 s on 8 vCPUs (Intel Xeon).", "rev-vdW-DF2 single point (74 atoms): 91 s on 8 vCPUs (AMD EPYC).", "vdW-DF2 relaxation (74 atoms): 445 s on 8 vCPUs (AMD EPYC).", "vdW-DF2 single point (74 atoms): 237 s on 8 vCPUs (Intel Xeon).", "RPBE relaxation (74 atoms): 448 s on 8 vCPUs (Intel Xeon).", "RPBE single point (74 atoms): 90 s on 8 vCPUs (AMD EPYC)."]}